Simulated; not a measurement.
{"formula": "PaRhIn5", "space_group": "P4/mmm", "property": "magnetic ground state among collinear orders", "method": {"name": "r²SCAN", "program": "dft", "known_error": "On compounds of Ce, Yb and the actinides in our tests, it told rightly whether a magnet has a net moment or is an antiferromagnet in 29 of 41, and gave moments to 30 of 43 that have no magnetic order. Its competing phases and elements may have used any of our builds. Put on one zero, their energies agreed within 0.13 meV per atom in nine of ten, but about one magnetic run in fifty ended in another state."}, "notes": ["The moments are spins alone, and a site's is that within a sphere whose radius is about 0.4 of its atom's shortest bond.", "The values with spin–orbit coupling rest on a further run, with no atom moved and the spins started along c. All the others leave it out.", "Few compounds of Pa have been made, so a missing competing phase is likelier than usual.", "A partly filled 5f shell has several states in r²SCAN, and a calculation can end in one that is up to 0.1 eV per atom above the lowest, with another gap and another ranking of the magnetic orders. In our tests, r²SCAN's volumes for metals with moments on uranium, plutonium or americium ran from 6% too small to 15% too large.", "The fillings of the 5f orbitals in these states weren't compared, so some of the difference between them may not be a coupling of the spins.", "DFT can miss strong correlation in the 5f bands of protactinium, so the real states at the Fermi level may be quite different.", "r²SCAN can give a metal moments that are too large, or that the real one lacks, and can choose the wrong order."], "caution": "Some of these results are doubtful; see the notes after them.", "values": {"magnetic_order": "antiferromagnetic", "kind_of_order_is_decided_in_this_method": true, "net_moment_μB_per_formula_unit": 0.0, "site_moments_μB": {"Pa": [1.0, -1.0], "Rh": [0.06, -0.06]}, "with_spin_orbit": {"sizes_of_spin_moments_μB": {"Pa": 0.84}}, "without_it_on_the_same_k_points": {"sizes_of_spin_moments_μB": {"Pa": 1.03}}, "list_of_orders": [{"order": "the ground state's order (spins opposed in all of the Pa–Pa pairs at 4.65 Å and none at 7.43 Å)", "energy_meV_per_magnetic_atom": -39}, {"order": "spins opposed in all of the Pa–Pa pairs at 4.65 Å and all at 7.43 Å", "energy_meV_per_magnetic_atom": -24}, {"order": "spins opposed in half of the Pa–Pa pairs at 4.65 Å and none at 7.43 Å", "energy_meV_per_magnetic_atom": -1.9}, {"order": "parallel spins (0.7 μB on Pa)", "energy_meV_per_magnetic_atom": 0}]}, "structure": {"cell": {"a": 4.661, "c": 7.434}, "sites": [["Pa", "1a", 0, 0, 0], ["Rh", "1b", 0, 0, 0.5], ["In", "1c", 0.5, 0.5, 0], ["In", "4i", 0, 0.5, 0.3022]], "relaxed_in": "r²SCAN", "starting_structure": "a calculated one from the Open Quantum Materials Database"}, "ground_state": {"method": "r²SCAN", "program": "dft", "energy_above_hull_meV_per_atom": 0}, "notes_on_the_results": {"notes": ["By their coarse meshes of k-points, the list's energies can be several meV off.", "The moments on protactinium are the spins alone, without the orbital moment, which opposes the spin and is usually as large or larger. The real moments on protactinium, and their order, may be quite different, and in many such metals they vanish.", "Spins are opposed in all of the Pa–Pa pairs at 4.66 Å and in none at 6.59 Å. The spins form alternating (110) layers, 3.3 Å apart.", "This is the lowest state found from seven collinear starts. The list's distances and energies, per Pa, are from rougher runs with fewer k-points, on the structure relaxed from parallel spins. With the two compared states relaxed and with the full k-points, this state lies 38 meV per Pa below parallel spins. The list leaves out further states, from +1.4 up."]}}